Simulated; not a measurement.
{"formula": "Ta2Ru5CuB2", "space_group": "P4/mbm", "property": "optical response and colour of a metal", "method": {"name": "r²SCAN", "program": "dft", "known_error": "In our tests on 21 metals, its reflectance near 633 nm missed the measured one by 4 percentage points in the median, but by 19 to 28 in copper, TiN and AuAl₂, and in an earlier test by 38 in VN."}, "notes": ["The spectrum is that of independent particles, without local fields or spin–orbit coupling. The free electrons' damping isn't calculated, but taken as 0.1 eV. The transitions between bands are smeared by 0.1 eV, and their lifetimes, which would smooth peaks and dips, are left out.", "A reflectance is a flat surface's at normal incidence, and the colour is that of its mirror reflection in daylight. They and ε are means over polarisations. The film is free-standing and has that mean ε, and the sunlight is AM1.5G. The sphere is far smaller than the wavelength, and a value for a range is a mean over photon energy.", "The lowest plasmon is taken as the first energy at which ε₁ rises through zero with an ε₂ under 2, or under 5 if that zero is sharp."], "values": {"unscreened_plasma_energy_of_free_electrons_eV": 3.37, "least_unscreened_plasma_energy_over_polarisations_eV": 2.62, "polarisation_of_plasmon_and_onset": "along c", "lowest_plasmon_eV": null, "interband_onset_eV": null, "reflectance_percent": {"450 nm": 56, "550 nm": 55, "633 nm": 53, "650 nm": 54}, "permittivity_at_633_nm": {"ε1": 12, "ε2": 26}, "interband_ε2": {"0.5 eV": 38, "0.75 eV": 33, "1 eV": 31, "1.25 eV": 22, "1.5 eV": 30, "2 eV": 26, "3 eV": 24, "5 eV": 13}, "colour_CIELAB": {"L*": 79, "a*": 0, "b*": -1, "C*": 1}, "sunlight_absorbed_by_an_opaque_piece_percent": 44, "daylight_through_a_10_nm_film_percent": 15, "width_of_hyperbolic_range_eV": 0.0, "absorption_of_a_small_sphere_in_water_um2_per_um3": {"400 to 700 nm": 8.2, "700 to 1350 nm": 3.6}, "mean_interband_ε2_from_800_to_2500_nm": 29}, "structure": {"cell": {"a": 9.155, "c": 3.004}, "sites": [["Ta", "4g", 0.1771, 0.6771, 0], ["Ru", "2c", 0, 0.5, 0.5], ["Ru", "8j", 0.0732, 0.2132, 0.5], ["Cu", "2a", 0, 0, 0], ["B", "4g", 0.374, 0.874, 0]], "relaxed_in": "r²SCAN", "starting_structure": "a calculated one from the Alexandria database"}, "ground_state": {"method": "r²SCAN", "program": "dft", "energy_above_hull_meV_per_atom": 27, "magnetic_order": "none"}, "notes_on_the_results": {"notes": ["The free electrons' plasma energy is 3.37 eV (2.6 across c and 4.5 along c). The plasmon is given for light polarised along c, where the crystal conducts best. That polarisation's ε₁ first rises through zero at 0.98 eV, but with an ε₂ of 19 that is too damped to count as a plasmon. That polarisation has no plasmon up to 24 eV.", "Up to 8 eV, the mean ε₂ of the transitions between bands has a local peak of 31 at 1.6 eV. For light polarised along c, the ε₂ of the transitions between bands is already over 1 at 0.3 eV, the lowest energy that is looked at, so no onset is given.", "At 633 nm, depending on the polarisation, it reflects 52% across c and 57% along c, a contrast of 6 points by the unrounded values.", "The absorption of a small sphere of it in water has no strong, clear peak between 0.5 and 5 eV, but rises to 42 μm² per μm³ by 5 eV. The sphere's plasmon needs ε₁ near −3.5 and a small ε₂.", "From 2.98 eV to 3.67 eV, ε₁ is negative for one polarisation and positive for another, and that is the widest of several such stretches. But to count as hyperbolic it has to be larger in size than ε₂ in both, and no such range is 0.05 eV wide. Within that stretch it comes nearest at 3.37 eV, where ε is 3.1 + 23i across c and −3.2 + 23i along c."]}, "run_times": {"this_property": ["r²SCAN single point with independent-particle optics (20 atoms, 224 k-points, 112-point k-mesh for the optics, 286 bands, k·p interpolation between the k-points): 4.3 min on 4 vCPUs (AMD EPYC)."]}}